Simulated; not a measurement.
{"subject": "Segregation of Ti in place of Al to the Σ5 (210)[001] symmetric tilt boundary of RuAl (CsCl type)", "series": ["Guests in place of Al at the Σ5 (210)[001] symmetric tilt boundary of RuAl (CsCl type), in which the guest changes", "Ti in place of Al at the grain boundaries of RuAl (CsCl type), in which the boundary changes"], "method": "Plane-wave PAW r²SCAN, at a cutoff of 450 eV, with no spin–orbit coupling, zero-point energy or entropy. The periodic cell has 204 sites and one guest for every 1.19 nm² of the boundary, 8.9 Å from its images. Its size is fixed, and its second boundary, whose atoms are held, is 11.6 Å away. The learned potential PET-MAD proposed forms at the boundary from 58 starts. r²SCAN relaxed 8 of those forms, mostly the likeliest to be lowest. The perfect crystal, in a cell of 128 sites, was searched likewise. Throughout, the perfect crystal included, the guest replaces one Al atom. It may prefer another sort of site, which isn't compared here. A guest beside a vacancy wasn't tried, and a large one may lie lower there. Relaxations ran to 0.015 eV/Å, looser than the program's default, on 3 k-points with a Gaussian smearing of 0.25 eV. Each energy is a single point on 20 k-points, at a smearing of 0.15 eV, with a search for lower electronic states, extrapolated to no smearing. In those the program solves a few k-points and interpolates to the rest, which isn't its default, and the search's trials take a coarser mesh. The other cells' meshes are about as dense. The other methods are such single points on r²SCAN's lowest structures, scaled to their own volume of RuAl: PBEsol (360 eV, lengths × 0.9975) and RPBE (360 eV, lengths × 1.0131). Neighbours are an element's atoms up to 1.25 times as far as its nearest. A Bader charge is left out where the program warned that the basins are ill-defined. A segregation energy is a form's energy less that of the guest's lowest form in the perfect crystal, so a negative one means that the boundary binds it. Whether the guest would dissolve or precipitate isn't tested.", "known_errors": "In our tests on 6 cases in conducting compounds, twice the area moved the lowest segregation energy by 0.03 eV on average (3% of the mean size, and at most 0.05 eV), and the change in the work of separation by 0.02 eV on average (2% of the mean size, and at most 0.03 eV). Harder searches on other potentials found a form over 0.05 eV lower, in the bulk or at the boundary, in 1 of 20 random cases, and on the faces in 1 of 20. The wider cells were of NiAl, RuAl and TiN, the searches were in those, ZrN and TaN, and neither had a silicide or an antisite.", "lab_check": "Too few measurements could be compared to pass or fail our segregation energies in conducting compounds. Against the only one, a loosely measured free energy in NiAl, r²SCAN bound the guest too strongly, by 438% of the measured size.", "clean_boundary": {"method": "r²SCAN", "crystal": "CsCl type", "sigma": 5, "disorientation_deg": 36.87, "energy_J_m2": 1.198, "excess_volume_A": 0.22, "work_of_separation_J_m2": 3.83, "roomiest_hole_radius_A": 2.08, "roomiest_hole_radius_in_the_bulk_A": 1.67, "repeat_in_coincidence_cells": 2, "found_by": "A search of 1,671 trials on interatomic potentials, ranked by the learned PET-MAD, varied the grains' slide, the boundary's number of atoms and its repeat, at the crystal's composition. r²SCAN relaxed the lowest candidates, and this is the lowest of those that ended soundly, or the simplest that ties with it."}, "in_the_perfect_crystal": [{"form": "in place of Al", "r²SCAN": {"site_without_the_guest": {"neighbours": "8 Ru at a mean 2.58 Å and 6 Al at a mean 2.98 Å", "Voronoi_volume_A3": 13.3}, "guest_to_neighbours_A": {"Ru": [2.61, 2.61, 2.61, 2.61, 2.61, 2.61, 2.61, 2.61], "Al": [2.98, 2.98, 2.98, 2.98, 2.98, 2.98]}, "guest_Voronoi_volume_A3": 13.5, "largest_move_of_the_host_A": 0.02, "guest_Bader_charge_e": 1.5}}], "at_the_boundary": [{"form": "in place of Al, 1.9 Å from the plane (the roomiest site)", "such_places_per_nm2": 2.51, "r²SCAN": {"site_without_the_guest": {"neighbours": "9 Ru at a mean 2.70 Å and 5 Al at a mean 3.03 Å", "Voronoi_volume_A3": 14.4}, "guest_to_neighbours_A": {"Ru": [2.57, 2.57, 2.62, 2.62, 2.67, 2.67, 2.84, 2.99, 2.99], "Al": [2.83, 2.97, 2.97, 3.08, 3.13]}, "guest_Voronoi_volume_A3": 14.6, "largest_move_of_the_host_A": 0.04, "guest_Bader_charge_e": 1.49, "segregation_energy_eV": 0.0}}, {"form": "in place of Al, 2.7 Å from the plane", "such_places_per_nm2": 2.51, "r²SCAN": {"site_without_the_guest": {"neighbours": "8 Ru at a mean 2.71 Å and 6 Al at a mean 2.92 Å", "Voronoi_volume_A3": 14.1}, "guest_to_neighbours_A": {"Ru": [2.55, 2.55, 2.56, 2.56, 2.64, 2.64, 3.12, 3.12], "Al": [2.78, 2.85, 2.98, 2.98, 2.98, 3.0]}, "guest_Voronoi_volume_A3": 14.3, "largest_move_of_the_host_A": 0.04, "segregation_energy_eV": 0.02}}, {"form": "in place of Al, 2.7 Å from the plane", "such_places_per_nm2": 2.51, "r²SCAN": {"site_without_the_guest": {"neighbours": "8 Ru at a mean 2.64 Å and 6 Al at a mean 2.92 Å", "Voronoi_volume_A3": 13.5}, "guest_to_neighbours_A": {"Ru": [2.56, 2.56, 2.57, 2.57, 2.66, 2.66, 2.83, 2.84], "Al": [2.76, 2.85, 2.94, 2.98, 2.98, 3.01]}, "guest_Voronoi_volume_A3": 13.8, "largest_move_of_the_host_A": 0.03, "guest_Bader_charge_e": 1.5, "segregation_energy_eV": 0.02}}, {"form": "in place of Al, 3.5 Å from the plane", "such_places_per_nm2": 2.51, "r²SCAN": {"site_without_the_guest": {"neighbours": "8 Ru at a mean 2.59 Å and 6 Al at a mean 2.99 Å", "Voronoi_volume_A3": 13.3}, "guest_to_neighbours_A": {"Ru": [2.56, 2.56, 2.61, 2.61, 2.62, 2.62, 2.65, 2.65], "Al": [2.87, 2.94, 2.97, 2.97, 3.01, 3.17]}, "guest_Voronoi_volume_A3": 13.6, "largest_move_of_the_host_A": 0.04, "segregation_energy_eV": 0.08}}, {"form": "in place of Al, 2.1 Å from the plane", "such_places_per_nm2": 2.51, "r²SCAN": {"site_without_the_guest": {"neighbours": "8 Ru at a mean 2.64 Å and 6 Al at a mean 2.94 Å", "Voronoi_volume_A3": 13.7}, "guest_to_neighbours_A": {"Ru": [2.53, 2.53, 2.57, 2.57, 2.67, 2.67, 2.9, 2.9], "Al": [2.84, 2.84, 2.96, 2.98, 2.98, 3.06]}, "guest_Voronoi_volume_A3": 14.0, "largest_move_of_the_host_A": 0.05, "segregation_energy_eV": 0.13}}, {"form": "in place of Al, 3.6 Å from the plane", "such_places_per_nm2": 2.51, "r²SCAN": {"site_without_the_guest": {"neighbours": "9 Ru at a mean 2.63 Å and 5 Al at a mean 2.98 Å", "Voronoi_volume_A3": 13.1}, "guest_to_neighbours_A": {"Ru": [2.52, 2.52, 2.55, 2.55, 2.61, 2.61, 2.65, 2.65], "Al": [2.84, 2.97, 2.98, 2.98, 3.1]}, "guest_Voronoi_volume_A3": 13.3, "largest_move_of_the_host_A": 0.03, "guest_Bader_charge_e": 1.48, "segregation_energy_eV": 0.15}}, {"form": "in place of Al, 0.3 Å from the plane (the tightest site)", "such_places_per_nm2": 2.51, "r²SCAN": {"site_without_the_guest": {"neighbours": "6 Ru at a mean 2.45 Å and 6 Al at a mean 2.90 Å", "Voronoi_volume_A3": 12.8}, "guest_to_neighbours_A": {"Ru": [2.43, 2.43, 2.47, 2.47, 2.53, 2.53], "Al": [2.77, 2.8, 2.87, 2.95, 2.95, 3.11]}, "guest_Voronoi_volume_A3": 13.3, "largest_move_of_the_host_A": 0.08, "segregation_energy_eV": 0.82}}], "lowest_form": {"segregation_energy_eV": {"r²SCAN": 0.0, "PBEsol": -0.01, "RPBE": -0.01}, "agreement": "In r²SCAN, PBEsol and RPBE the value is within 0.05 eV of zero."}, "cohesion": {"method": "The cell is parted at the weakest cut that was found for the clean boundary (others may be as weak) by 13 Å of vacuum, with a dipole correction, and relaxed. The change in the work of separation is the guest's energy on the faces less that in its lowest form at the boundary (Rice and Wang's measure), so a positive one strengthens it and a negative one embrittles it. This is ideal brittle parting, with no plasticity, and it matters only as far as the guest gathers there. r²SCAN relaxed 4 of the potential's forms on the faces.", "lab_check": "Too few measurements could be compared to pass or fail our changes to cohesion in conducting compounds. r²SCAN had the right sign for 0 of 2 guests that mechanical tests find to strengthen NiAl's boundaries, or for 2 of 2 with the guest left where the cut finds it. No other compound was checked.", "doubts": ["Some of these results are doubtful; see the notes after them."], "with_the_guest_in_its_lowest_form_on_or_just_under_either_face": {"form": "in place of Al, 2.5 Å beneath the outermost plane of a face that ends in Al", "r²SCAN": {"site_without_the_guest": {"neighbours": "8 Ru at a mean 2.60 Å and 6 Al at a mean 2.93 Å", "Voronoi_volume_A3": 13.2}, "guest_to_neighbours_A": {"Ru": [2.58, 2.58, 2.59, 2.59, 2.61, 2.61, 2.68, 2.68], "Al": [2.8, 2.92, 2.95, 2.97, 2.97, 3.03]}, "guest_Voronoi_volume_A3": 13.5, "largest_move_of_the_host_A": 0.06, "guest_Bader_charge_e": 1.51, "change_in_work_function_eV": 0.0, "segregation_energy_eV": 0.11}, "change_in_work_of_separation_eV_per_guest": {"r²SCAN": 0.11, "PBEsol": 0.11, "RPBE": 0.1}, "at_this_coverage": {"r²SCAN": {"J_m2": 0.01, "percent_of_the_clean_work": 0.4}}, "agreement": "The methods agree on the sign. In r²SCAN, PBEsol and RPBE it raises the work of separation of the boundary. They span 0.01 eV, or 9% of the largest."}, "with_the_guest_left_where_that_cut_finds_it": "That cut misses the guest, which stays 2.5 Å under a face.", "notes_on_the_results": {"doubts": ["In r²SCAN, on the faces, the cell without the guest is magnetic, which may be an artefact."]}}, "structure": {"about": "The lowest form at the boundary, relaxed in r²SCAN, in Å, from the guest outwards. The boundary is normal to z.", "cell": [[8.949, 0.0, 0.0], [0.0, 13.341, 0.0], [0.0, 0.0, 23.119]], "atoms": "Ti 0.00 0.00 0.00; Ru 1.51 -1.94 -0.75; Ru -1.51 -1.94 -0.75; Ru 1.51 0.70 -2.02; Ru -1.51 0.70 -2.02; Ru -1.50 2.14 0.52; Ru 1.50 2.14 0.52; Al 0.00 1.60 2.34; Ru 0.00 -2.55 1.24; Al -2.97 0.00 0.15; Al 2.97 0.00 0.15; Ru 1.50 -0.37 2.55; Ru -1.50 -0.37 2.56; Al 0.00 -1.21 -2.83; Al 0.00 2.75 -1.49; Ru -2.97 -2.56 1.24; Ru 2.97 -2.56 1.24; Al -3.00 1.61 2.35; Al 3.00 1.61 2.35; Al 0.00 -3.90 -1.58; Al 0.00 -2.17 3.64; Al 0.00 1.40 -4.04; Al 2.99 -1.22 -2.85; Al -2.99 -1.22 -2.85; Al 0.00 4.18 1.05; Al 2.98 2.78 -1.51; Al -2.98 2.78 -1.51; Al 0.00 0.41 4.73; Ru -1.49 -4.53 0.40; Ru 1.49 -4.53 0.40; Ru 4.47 -1.92 -0.74; Ru -4.47 0.69 -1.99; Ru 1.49 -3.20 -3.49; Ru -1.49 -3.20 -3.49; Ru -4.47 2.13 0.50; Ru 1.49 2.46 4.07; Ru -1.49 2.46 4.07; Ru -1.49 -0.54 -4.82; Ru 1.49 -0.54 -4.82; Ru -1.49 4.79 -0.82; Ru 1.49 4.79 -0.82; Ru -1.49 3.42 -3.46; Ru 1.49 3.42 -3.46; Ru 4.47 -0.39 2.55; Al -2.99 -3.91 -1.58; Al 2.99 -3.91 -1.58; Al -2.98 -2.18 3.64; Al 2.98 -2.18 3.64; Al -3.00 1.41 -4.05; Al 3.00 1.41 -4.05; Al 2.99 4.19 1.05; Al -2.99 4.19 1.05; Al 2.98 0.41 4.73; Al -2.98 0.41 4.73; Al 0.00 -5.17 2.25; Al 0.00 4.50 3.65; Ru -1.49 -1.54 5.49; Ru 1.49 -1.54 5.49; Ru -1.49 -4.26 4.00; Ru 1.49 -4.26 4.00; Al 0.00 -2.51 -5.49; Al 0.00 5.45 -2.85; Al -2.98 -5.16 2.25; Al 2.98 -5.16 2.25; Ru -4.47 -4.53 0.41; Ru -1.49 -5.92 -2.11; Ru 1.49 -5.92 -2.11; Al 2.98 4.51 3.65; Al -2.98 4.51 3.65; Ru 4.47 -3.21 -3.50; Ru 4.47 2.46 4.09; Ru -4.47 -0.55 -4.83; Ru 1.49 2.09 -6.09; Ru -1.49 2.09 -6.09; Ru 4.47 4.80 -0.82; Ru -4.47 3.43 -3.47; Al 0.00 -6.63 -0.09; Ru -1.49 6.10 2.22; Al 0.00 -5.25 -4.10; Ru 1.49 6.10 2.22; Al -2.98 -2.51 -5.49; Al 2.98 -2.51 -5.49; Al 0.00 0.15 -6.81; Al -2.98 5.44 -2.85; Al 2.98 5.44 -2.85; Al 0.00 4.12 -5.45; Al 0.00 3.13 6.11; Ru -1.49 1.13 6.72; Ru 1.49 1.13 6.72; Al 0.00 -3.58 6.07; Ru -4.47 -1.54 5.48; Al 2.98 -6.63 -0.09; Al -2.98 -6.63 -0.09; Al 2.98 -5.25 -4.10; Al -2.98 -5.25 -4.10; Ru -4.47 -4.26 4.00; Al -2.98 0.15 -6.81; Al 2.98 0.15 -6.81; Al -2.98 4.12 -5.45; Al 2.98 4.12 -5.45; Al 2.98 3.13 6.12; Al -2.98 3.13 6.12; Al 0.00 -0.84 7.47; Al -2.98 -3.58 6.07; Al 2.98 -3.58 6.07; Ru 1.49 5.17 5.48; Ru -1.49 5.17 5.48; Ru -4.47 -5.92 -2.11; Ru -1.49 -4.54 -6.08; Ru 1.49 -4.54 -6.08; Al 0.00 -6.24 4.75; Ru -4.47 2.09 -6.09; Ru 4.47 6.11 2.22; Ru 1.49 -1.83 -7.56; Ru -1.49 -1.83 -7.56; Ru -1.49 6.12 -4.84; Ru 1.49 6.12 -4.84; Al -2.98 -0.83 7.47; Al 2.98 -0.84 7.47; Ru 4.47 1.13 6.72; Al 0.00 2.74 -7.92; Al 2.98 -6.24 4.75; Al -2.98 -6.24 4.75; Ru -1.49 -2.88 8.07; Ru 1.49 -2.88 8.07; Ru 4.47 5.17 5.48; Ru -4.47 -4.54 -6.08; Al 0.00 -3.91 -7.92; Ru 1.49 -5.54 6.74; Ru -1.49 -5.54 6.74; Al -2.98 2.74 -7.92; Al 2.98 2.74 -7.92; Al 0.00 1.81 8.72; Ru 4.47 -1.83 -7.56; Ru -4.47 6.12 -4.84; Ru -1.49 4.80 -7.49; Ru 1.49 4.80 -7.49; Ru 1.49 3.83 8.09; Ru -1.49 3.83 8.09; Al -2.98 -3.91 -7.92; Al 2.98 -3.91 -7.92; Al 0.00 -0.92 -9.31; Al -2.98 1.81 8.72; Al 2.98 1.81 8.72; Al 0.00 -6.49 -6.83; Ru 1.49 1.15 -9.35; Ru -1.49 1.15 -9.35; Al 0.00 5.86 7.54; Ru -1.49 -0.17 9.45; Ru 1.49 -0.17 9.45; Ru -4.47 -2.88 8.07; Ru -4.47 -5.55 6.74; Al -2.98 -0.92 -9.31; Al 2.98 -0.92 -9.31; Al -2.98 -6.49 -6.83; Al 2.98 -6.49 -6.83; Ru -4.47 4.80 -7.49; Al 0.00 -4.87 8.72; Al -2.98 5.86 7.54; Al 2.98 5.86 7.54; Ru 4.47 3.83 8.09; Al 0.00 -2.20 9.98; Al -2.98 -4.87 8.72; Al 2.98 -4.87 8.72; Ru 4.47 1.15 -9.35; Ru -4.47 -0.17 9.45; Al -2.98 -2.20 9.98; Al 2.98 -2.20 9.98; Ru 1.49 -5.70 -9.02; Ru -1.49 -5.70 -9.02; Al 0.00 5.65 -9.22; Ru 0.00 -3.53 -10.32; Al 0.00 3.08 -10.51; Al 0.00 4.49 10.05; Ru -1.49 2.46 10.74; Ru 1.49 2.46 10.74; Al -2.98 5.65 -9.22; Al 2.98 5.65 -9.22; Ru -2.98 -3.53 -10.32; Ru 2.98 -3.53 -10.32; Al -2.98 3.08 -10.51; Al 2.98 3.08 -10.51; Ru 1.49 -1.55 -11.16; Ru -1.49 -1.55 -11.16; Al -2.98 4.49 10.05; Al 2.98 4.49 10.05; Al 0.00 0.54 11.48; Ru 4.47 -5.70 -9.02; Ru -1.49 -4.16 10.82; Ru 1.49 -4.16 10.82; Ru 1.49 6.57 9.57; Ru -1.49 6.57 9.57; Al -2.98 0.54 11.48; Al 2.98 0.54 11.48; Ru -4.47 2.46 10.74; Ru 4.47 -1.55 -11.16; Ru 1.49 5.13 -11.06; Ru -1.49 5.13 -11.06; Ru -4.47 -4.16 10.82; Ru -4.47 6.57 9.57; Al 0.00 -6.08 -11.42; Ru 4.47 5.13 -11.06; Al -2.98 -6.08 -11.42; Al 2.98 -6.08 -11.42"}, "run_times": ["relaxations with the learned potential PET-MAD, which propose the guest's sites, 3 runs (128 to 204 atoms): 53 to 167 s each on 16 vCPUs (AMD EPYC, Intel Xeon).", "r²SCAN relaxation, 12 runs (128 to 204 atoms): 93 to 499 s each on 8 vCPUs (AMD EPYC, AMD EPYC 9755, Intel Xeon).", "r²SCAN single point, with a search for lower electronic states, in the DFT code, 9 runs (128 to 204 atoms): 162 to 1,238 s each on 16 vCPUs (AMD EPYC, AMD EPYC 9755).", "r²SCAN single point, with a search for lower electronic states, in the DFT code, 2 runs (128 to 204 atoms): 29 to 294 s each on one H200.", "PBEsol stresses of the perfect crystal, for its lattice, in the DFT code (2 atoms): 5 s on 16 vCPUs (AMD EPYC).", "PBEsol single point, with a search for lower electronic states, in the DFT code, 2 runs (128 to 204 atoms): 149 to 368 s each on 16 vCPUs (AMD EPYC).", "PBEsol single point, with a search for lower electronic states, in the DFT code, 2 runs (128 to 204 atoms): 17 to 41 s each on one H200.", "RPBE stresses of the perfect crystal, for its lattice, in the DFT code (2 atoms): 5 s on 16 vCPUs (AMD EPYC).", "RPBE single point, with a search for lower electronic states, in the DFT code, 2 runs (128 to 204 atoms): 24 to 46 s each on one H200.", "RPBE single point, with a search for lower electronic states, in the DFT code, 4 runs (128 to 204 atoms): 21 to 45 s each on one H100.", "PBEsol single point, with a search for lower electronic states, in the DFT code, 3 runs (204 atoms): 25 to 60 s each on one H100.", "RPBE single point, with a search for lower electronic states, in the DFT code (204 atoms): 416 s on 16 vCPUs (Intel Xeon).", "r²SCAN relaxation, 4 runs (204 atoms): 1,539 to 2,787 s each on 16 vCPUs (AMD EPYC).", "r²SCAN relaxation, 2 runs (204 atoms): 38 to 43 s each on one H100.", "r²SCAN single point, with a search for lower electronic states, in the DFT code, 2 runs (204 atoms): 175 to 232 s each on one H100."]}